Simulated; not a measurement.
{"formula": "Y3ZrSb4", "space_group": "P2/c", "property": "Mössbauer parameters", "of": {"nucleus": "121Sb"}, "method": {"name": "r²SCAN+rVV10", "program": "dft", "known_error": "In our tests its isomer shifts missed 16 measured ones by 0.5 mm/s on average, and its quadrupole couplings missed 83 measured ones of various elements, three of them Sb's, by 10% in the median."}, "notes": ["The parameters are for atoms at rest. Velocities are for the γ ray of 37.13 keV. The coupling is eQVzz, for the ground level's tabulated quadrupole moment Q of −543 mb (Stone, IAEA, INDC(NDS)-0833, 2021). A site's number counts its element's sites in the structure's order.", "The isomer shift is against InSb, from the density at the nucleus by a straight line that is fitted to the measured shifts of 16 sites. In our tests that line put InSb itself at +0.47 mm/s, and not at zero. How well it ranks similar crystals hasn't been tested.", "Spin–orbit coupling is left out, which can move the gradients at and beside Sb. In our tests it moved some heavy elements' by next to nothing, and Bi's in Bi₂Se₃ by over half."], "values": {"sites": {"Sb1": {"isomer_shift_mm_per_s": 1.52, "quadrupole_coupling_mm_per_s": -1.72, "Vzz_1e21_V_per_m2": 3.91, "asymmetry": 0.08, "Vzz_axis": "along its bonds to Y and Zr"}, "Sb2": {"isomer_shift_mm_per_s": 1.51, "quadrupole_coupling_mm_per_s": 1.63, "Vzz_1e21_V_per_m2": -3.71, "asymmetry": 0.26, "Vzz_axis": "towards a neighbouring Y"}}, "mean_isomer_shift_mm_per_s": 1.51}, "structure": {"cell": {"a": 7.458, "b": 8.597, "c": 7.434, "beta": 109.53}, "sites": [["Y", "2e", 0, 0.1247, 0.25], ["Y", "2e", 0, 0.6253, 0.25], ["Y", "2f", 0.5, 0.3747, 0.25], ["Zr", "2f", 0.5, 0.8761, 0.25], ["Sb", "4g", 0.2553, 0.3691, 0.5056], ["Sb", "4g", 0.2601, 0.1197, 0.9997]], "relaxed_in": "r²SCAN+rVV10", "starting_structure": "a calculated one from the Alexandria database"}, "ground_state": {"method": "r²SCAN+rVV10", "program": "dft", "energy_above_hull_meV_per_atom": 36, "magnetic_order": "none"}, "notes_on_the_results": {"notes": ["By Löwdin's projections, Sb1's valence shell holds 1.52 s and 3.96 p electrons, of which the p orbital along the axis of Vzz holds 1.30 electrons, and the two across it 1.33 each on average; Sb2's valence shell holds 1.53 s and 3.94 p electrons, of which the p orbital along the axis of Vzz holds 1.33 electrons, and the two across it 1.30 each on average. These counts move charge from anions to cations, so they compare only between sites with like neighbours, and to about 0.03 electron. In our tests an imbalance of under 0.2 electron followed the gradient poorly. In a few test crystals an s electron was worth about −19 mm/s of shift, and a p electron +1."]}, "run_times": {"this_property": ["r²SCAN+rVV10 single point with electric field gradients, 2 runs (16 atoms): 28 s (192 k-points) and 33 s (432 k-points) on 16 vCPUs (Intel Xeon).", "r²SCAN+rVV10 single point (16 atoms, 192 k-points): 45 s on 16 vCPUs (Intel Xeon).", "Together these used 28 vCPU-minutes."]}}